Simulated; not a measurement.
{"formula": "Y2Ni3RuAs4", "space_group": "P-4m2", "property": "orbital make-up of the electronic states", "method": {"name": "r²SCAN, with Löwdin's projections of the states", "program": "our DFT code", "known_error": "In our tests on 61 crystals, our DFT code and VASP agreed within 0.05 eV on a centre and 1 point on a share nine times in ten, but another choice of orbitals often changes a share by 10 to 60% of itself, and typically moves a centre by 0.1 eV, or by 0.3 for an early metal's d and 0.7 for a metal's p."}, "notes": ["Our DFT code projects the states on free atoms' orbitals, made orthogonal by Löwdin's method, and our own script averages over energy, so counts and shares are approximate.", "A shell's centre is the mean energy of the middle 80% of its filled states, over all its element's atoms, and its marks are the means around their 10% and 90% points. Its count includes its share of the bonds, so a formally empty shell has one too.", "Energies are from the Fermi level, and states are counted down to −12 eV, or −17 for Y 4d, As 4s and As 4p. A shell may have gaps between its marks, so its centre is a mean and needn't be a level. Weight in a distant band can pull a mark far out, and the centre too.", "Densities of states are of both spins, and are converged to about 5%, except beside narrow peaks and in dips. Those at the Fermi level are averaged over about 0.1 eV, so beside a steep edge they take in its tail.", "The rest of the states lies in shells that aren't named, such as most elements' outer s, or in no orbital, as between the atoms. Most metals' empty p shells aren't projected on, so their neighbours' counts and shares take in part of that weight.", "The d shell of Y is wide enough to take in part of the neighbours' states, so its weight in the filled states and at the Fermi level can be too high."], "caution": "The crystal's structure or ground state is in some doubt; see the notes after the results.", "structure": {"cell": {"a": 4.124, "c": 9.553}, "sites": [["Y", "2g", 0, 0.5, 0.2552], ["Ni", "1a", 0, 0, 0], ["Ni", "2g", 0, 0.5, 0.6193], ["Ru", "1b", 0.5, 0.5, 0], ["As", "1c", 0.5, 0.5, 0.5], ["As", "1d", 0, 0, 0.5], ["As", "2g", 0, 0.5, 0.8607]], "relaxed_in": "r²SCAN", "starting_structure": "a calculated one from the Alexandria database"}, "values": {"filled_shells": {"Y 4d": {"electrons_per_atom": 2.2, "centre_eV": -3.26, "lower_mark_eV": null, "upper_mark_eV": -0.6}, "Ni 3d": {"electrons_per_atom": 8.8, "centre_eV": -2.55, "lower_mark_eV": -4.5, "upper_mark_eV": -1.3}, "Ru 4d": {"electrons_per_atom": 7.4, "centre_eV": -2.62, "lower_mark_eV": -5.2, "upper_mark_eV": -0.8}, "As 4s": {"electrons_per_atom": 1.6, "centre_eV": -12.24, "lower_mark_eV": -13.8, "upper_mark_eV": -6.7}, "As 4p": {"electrons_per_atom": 3.7, "centre_eV": -4.76, "lower_mark_eV": -6.9, "upper_mark_eV": -1.6}}, "states_at_the_fermi_level_per_eV_per_atom": 0.24, "mean_states_per_eV_per_atom_in_ranges_from_the_fermi_level": {"−1.5 to 0 eV": 0.52, "−0.3 to 0 eV": 0.29, "0 to 0.3 eV": 0.42, "0 to 1.5 eV": 0.42}, "shares_at_the_fermi_level_percent": {"Ni 3d": 25, "Ru 4d": 23, "As 4p": 21, "Y 4d": 21, "As 4s": 3, "the rest": 6}, "states_at_the_fermi_level_per_eV_per_atom_of_its_element": {"Y 4d": 0.25, "Ni 3d": 0.2, "Ru 4d": 0.56, "As 4s": 0.018, "As 4p": 0.13}}, "ground_state": {"method": "r²SCAN", "program": "our DFT code", "energy_above_hull_meV_per_atom": 82, "magnetic_order": "ferromagnetic", "kind_of_order_is_decided_in_this_method": false}, "notes_on_the_results": {"notes": ["Part of Y 4d lies far down, among the s bands, which pull its lower mark down to −9.8 eV, so that isn't given as a value.", "Within 1.5 eV of the Fermi level the density of states, per eV and atom and averaged over about 0.1 eV, is highest (0.99) at the lower end of that range. Within 1.5 eV of the Fermi level it is lowest (0.22) at −0.05 eV.", "The remaining notes are on the crystal's structure and ground state.", "The magnetic order is undecided, since the lowest states are too close to rank with confidence. DFT often gives a metal weak moments that the real one lacks, so this one's may not be real."]}, "run_times": {"this_property": ["Our DFT code, r²SCAN single point with density of states (10 atoms, 324 k-points, 1,792-point k-mesh for the density of states, spin-polarised): 67 s on 16 vCPUs (AMD EPYC)."]}}